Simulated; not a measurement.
{"formula": "Cr2O3", "space_group": "R-3c", "property": "electric field gradients and quadrupole couplings", "method": {"name": "r²SCAN+U (U = 1 eV on Cr)", "program": "dft", "known_error": "In our tests on 74 crystals, none a known magnet or with a U, 83 quadrupole couplings lay typically 10% from the measured ones, but small ones can be far off, and in four salts with nearly degenerate d orbitals Fe's Mössbauer splittings were mostly 1.6 to 3 times too large."}, "notes": ["The gradients are for atoms at rest. Vzz is the tensor's principal value of largest size. A coupling is the size of eQVzz/h, for the isotope's tabulated quadrupole moment Q (Stone, IAEA, INDC(NDS)-0833, 2021).", "The gradients are those of the magnetic state, whose order, uneven filling of the orbitals or slight distortion can give a site a gradient or an asymmetry that the structure's symmetry forbids. Where it makes a site's atoms differ, the largest is given. An NQR line leaves out the hyperfine field of that order, which would split it.", "The remaining notes are on the crystal's structure and ground state.", "In our tests on oxides, the gap in r²SCAN with a U missed measured ones by 0.5 eV on average, and was about as often too wide as too narrow.", "r²SCAN+U can choose the wrong magnetic order, or give one to a crystal that really has none."], "structure": {"cell": {"a": 4.966, "c": 13.635}, "sites": [["Cr", "12c", 0, 0, 0.1525], ["O", "18e", 0.3057, 0, 0.25]], "relaxed_in": "r²SCAN+U (U = 1 eV on Cr)", "starting_structure": "a measured one from the Crystallography Open Database"}, "values": {"sites": {"Cr": {"Vzz_1e21_V_per_m2": -0.007, "asymmetry": 0.0, "isotope": "53Cr", "quadrupole_coupling_size_MHz": 0.027, "highest_NQR_line_MHz": 0.013}, "O": {"Vzz_1e21_V_per_m2": -4.0, "asymmetry": 0.36, "Vzz_axis": "at 75° to its shortest bond (to Cr)", "isotope": "17O", "quadrupole_coupling_size_MHz": 2.48, "highest_NQR_line_MHz": 0.725}}}, "ground_state": {"method": "r²SCAN+U", "program": "dft", "energy_above_hull_meV_per_atom": 0, "magnetic_order": "antiferromagnetic"}, "notes_on_the_results": {"notes": ["By Löwdin's projections, O's p orbital along the axis of Vzz holds 1.75 electrons, and the two across it 1.66 each on average. These counts move charge from anions to cations, so they compare only between sites with like neighbours, and to about 0.03 electron. So small an imbalance says little about the gradient."]}, "run_times": {"this_property": ["r²SCAN+U single point with electric field gradients (10 atoms, 432 k-points, spin-polarised): 24 s on 4 vCPUs (AMD EPYC).", "r²SCAN+U single point (10 atoms, 432 k-points, spin-polarised): 62 s on 4 vCPUs (Intel Xeon).", "Together these used 5.7 vCPU-minutes."]}}